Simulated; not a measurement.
{"material": "amorphous Si₄₀C₃₅N₂₅ at 2.346 g/cm³", "family": "covalent amorphous films", "design": {"base": "Si", "second": "N", "second_percent": 25, "third": "C", "third_percent": 35, "fourth": null, "fourth_percent": 0, "packing": 82}, "nominal_atomic_percent": {"C": 35.0, "N": 25.0, "Si": 40.0}, "method": "Learned potentials (NEPs) cooled 6 melts of about 100 atoms (starting temperature 3600 to 4000 K) at 7.8 to 34 K/ps, at the design's density. Of several coolings of each, the amorphous one of lowest energy was annealed by the learned potential PET-MAD. The amorphous ones were 6 from NEP89. r²SCAN+rVV10 then relaxed each glass's atoms at 0 K. Springs hindered gas molecules from forming while it was hot, and where there is Si they also hinder any O from bonding to C or H. The density is an input. So fast a quench leaves far more dangling bonds than a real film has, and the composition may really crystallise or unmix. VASP then calculated the cells in r²SCAN+rVV10 at one k-point, without spin. A cell counts as relaxed if no force is over 0.15 eV/Å. A learned potential proposes how the ions follow a strain or a field, and directions in which it slides are pinned. That can leave one cell's modulus a fifth too high. The moduli are Voigt's averages, an upper bound. Neighbours are counted within 0.4 Å of the sum of their covalent radii but not across four-membered rings, and their means are over the atoms other than hydrogen. The mean bond length averages each kind of bond's median, and leaves out bonds to hydrogen. The formation energy is from the elements' crystals and molecules, whose runs had their own cutoff and k-meshes, with no correction. The electrons' responses are plain r²SCAN's. The spectrum is of independent electrons on a finer mesh, with the empty bands raised by HSE06's shift. The index is at 633 nm, from ε∞ in a finite field, with that spectrum's dispersion. A defect's absorption can pull a cell's index below √ε∞.", "check_against_measurements": {"summary": "Against measurements on deposited films, at their measured densities, this method's mean error, and its root-mean-square error in a change, were: Young's modulus 15% high and 31% (9 cases, and 4 with no value); index 31% high and 76% (10 cases, and 7 with no value); dielectric constant κ 4% low and 23% (13 cases, and 1 with no value). Over amorphous materials of all sorts, they were 1% high and 2% for 50 bond lengths, and 1% high and 13% for 53 coordination numbers. The index did no better than predicting no change. No formation energy or thermal conductivity was compared.", "properties": {"Young's modulus": {"bar": "missed, with an error in a change of 31%, against a bar of 22% and 143% for predicting no change", "least_change_taken_as_resolved": "37%"}, "dielectric constant κ": {"bar": "missed, with an error in a change of 23%, against a bar of 15% and 40% for predicting no change", "least_change_taken_as_resolved": "27%"}, "mean bond length": {"bar": "missed, with an error in a change of 2.7% among films, against a bar of 2% and 22% for predicting no change", "least_change_taken_as_resolved": "4%"}, "mean coordination number": {"bar": "missed, with an error in a change of 13% (15% among films), against a bar of 10% and 69% for predicting no change", "least_change_taken_as_resolved": "17%"}}, "failed": {"refractive index": "an error in a change of 76%, against a bar of 3.5% and 18% for predicting no change"}}, "density_g_per_cm3": {"mean": 2.346, "standard_error": 0.0, "cells": 6}, "youngs_modulus_gpa": {"mean": 168.272, "standard_error": 3.039, "cells": 6}, "mean_coordination": {"mean": 3.397, "standard_error": 0.02, "cells": 6}, "mean_bond_length_angstrom": {"mean": 1.805, "standard_error": 0.004, "cells": 6}, "formation_energy_ev_per_atom": {"mean": -0.079, "standard_error": 0.011, "cells": 6}, "pressure_gpa": {"mean": -6.287, "standard_error": 0.815, "cells": 6}, "reuss_lower_bound_on_youngs_modulus_gpa": 161.789, "neighbours": {"C": {"C": {"number": 1.124, "median_distance_angstrom": 1.39}, "N": {"number": 0.043, "median_distance_angstrom": 1.209}, "Si": {"number": 1.948, "median_distance_angstrom": 1.898}}, "N": {"C": {"number": 0.06, "median_distance_angstrom": 1.209}, "Si": {"number": 2.88, "median_distance_angstrom": 1.768}}, "Si": {"C": {"number": 1.704, "median_distance_angstrom": 1.898}, "N": {"number": 1.8, "median_distance_angstrom": 1.768}, "Si": {"number": 0.425, "median_distance_angstrom": 2.433}}}, "notes_on_the_results": {"remarks": ["Cell 1 gave no response to a field. Its Born charges missed their sum rule by over 0.1 e an atom, as a stalled run's can, and it is left out.", "Cell 2 gave no response to a field. Its gap in r²SCAN is under 0.25 eV, which is too narrow for a finite field.", "Cell 3 gave no response to a field. Its ε∞ was very uneven or far too large, as a level in the gap can make it, and is left out.", "Cell 4 gave no response to a field. Its ε∞ was very uneven or far too large, as a level in the gap can make it, and is left out.", "HSE06's highest filled and lowest empty levels at Γ, which may be a defect's, lie 1.12, 0.48, 0.60, 0.77 eV apart in the cells. It puts the six levels on each side of the gap 0.59 eV further apart, on average, than r²SCAN does."]}, "run_times": ["melt and quenches on learned NEPs in LAMMPS, and an anneal on PET-MAD-S 1.6, 6 runs (97 to 103 atoms): 5,071 to 5,693 s each on 4 vCPUs (AMD EPYC).", "r²SCAN+rVV10 relaxation in VASP, 6 runs (97 to 103 atoms): 630 to 1,581 s each on 16 vCPUs (AMD EPYC).", "r²SCAN response to a field in VASP, 3 runs (97 to 103 atoms): 2,438 to 4,486 s each on 16 vCPUs (AMD EPYC).", "r²SCAN response to a field in VASP (again, by damped steps, as the Born charges had missed their sum rule), with no result: 7,417 s on 16 vCPUs (Intel Xeon).", "r²SCAN+rVV10 elastic constants in VASP, 6 runs (97 to 103 atoms): 943 to 1,390 s each on 16 vCPUs (AMD EPYC).", "HSE06 levels in VASP, 4 runs (97 to 103 atoms): 93 to 920 s each on 16 vCPUs (AMD EPYC).", "r²SCAN optical spectrum in VASP, 4 runs (97 to 103 atoms): 449 to 536 s each on 16 vCPUs (AMD EPYC, Intel Xeon).", "r²SCAN response to a field in VASP, with no result: 72 s on 16 vCPUs (AMD EPYC).", "r²SCAN response to a field in VASP (again, by damped steps, as the Born charges had missed their sum rule) (97 atoms): 8,707 s on 16 vCPUs (AMD EPYC).", "r²SCAN+rVV10 force constants in VASP, with no result: 387 s on 16 vCPUs (AMD EPYC).", "r²SCAN+rVV10 force constants in VASP (103 atoms): 1,089 s on 16 vCPUs (AMD EPYC)."]}